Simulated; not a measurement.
{"formula": "Rh3IrPt4", "space_group": "I4/mmm", "property": "band gap", "method": {"name": "HSE06, without phonons or spin–orbit coupling", "program": "dft", "known_error": "In our tests HSE06 closed several narrow gaps, of up to 0.3 eV, and an optical one of 0.75 eV. A zero can also be false where the real crystal has a lower symmetry."}, "structure": {"cell": {"a": 3.881, "c": 15.457}, "sites": [["Rh", "2a", 0, 0, 0], ["Rh", "4e", 0, 0, 0.2503], ["Ir", "2b", 0, 0, 0.5], ["Pt", "8g", 0, 0.5, 0.1247]], "relaxed_in": "r²SCAN", "starting_structure": "a calculated one from the Alexandria database"}, "values": {"band_gap_eV": 0.0, "band_gap_with_spin_orbit_eV": null}, "ground_state": {"method": "r²SCAN", "program": "dft", "energy_above_hull_meV_per_atom": 50, "band_gap_eV": 0.0, "band_gap_with_spin_orbit_eV": 0.0, "magnetic_order": "none"}, "notes_on_the_results": {"notes": ["HSE06 with spin–orbit coupling wasn't run, since so plain a metal would have no gap with it either."]}, "run_times": {"this_property": ["HSE06 single point with band energies (8 atoms, 147 k-points, bands at 13 k-points): 48 s on 16 vCPUs (Intel Xeon)."]}}